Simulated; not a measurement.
{"formula": "Rb2CeO3", "space_group": "C2/m", "property": "effective masses", "method": {"name": "r²SCAN without spin–orbit coupling or phonons, as the bare bands' conductivity masses, averaged over each edge's carriers at 300 K", "program": "The DFT code and BoltzTraP2 26.3.1"}, "notes": ["A carrier's mass is the harmonic mean over directions.", "The distance to the next band is the least at one k-point, among the states within 0.1 eV of the edge.", "A density-of-states mass gives the effective density of states at 300 K, and can lie under the conductivity mass where a band isn't parabolic.", "Values are capped at 50 mₑ. A heavier mass is only rough, and the interpolation's noise can make it far too light.", "Coordinates of k are in the reciprocal axes of the conventional cell.", "The remaining notes are on the crystal's structure and ground state.", "The gap in r²SCAN is typically 20 to 30% too narrow, by our tests."], "caution": "Some of these results are doubtful; see the notes after them.", "structure": {"cell": {"a": 6.376, "b": 10.998, "c": 6.913, "beta": 108.3}, "sites": [["Rb", "2a", 0, 0, 0], ["Rb", "2d", 0, 0.5, 0.5], ["Rb", "4g", 0, 0.3446, 0], ["Ce", "4h", 0, 0.1671, 0.5], ["O", "4i", 0.1664, 0, 0.6838], ["O", "8j", 0.2354, 0.1993, 0.3127]], "relaxed_in": "r²SCAN", "starting_structure": "a calculated one from the Materials Project"}, "values": {"electron_mass_mₑ": "over 50", "electron_masses_by_direction_mₑ": {"along b": "over 50", "along a": "over 50", "normal to the ab plane": "over 50"}, "electron_density_of_states_mass_mₑ": 36, "effective_density_of_conduction_states_at_300_K_per_cm3": 5.4e+21, "conduction_bottom_at": "zone-boundary point k = (0, 0, 0.5)", "distance_to_the_next_conduction_band_eV": 0.0, "hole_mass_mₑ": 4.0, "hole_masses_by_direction_mₑ": {"at 18° from a": 2.6, "along b": 5.0, "at 18° from the normal to the ab plane": 5.9}, "hole_density_of_states_mass_mₑ": 3.7, "effective_density_of_valence_states_at_300_K_per_cm3": 1.8e+20, "valence_top_at": "Γ", "distance_to_the_next_valence_band_eV": 0.04}, "ground_state": {"method": "r²SCAN", "program": "dft", "energy_above_hull_meV_per_atom": 0, "magnetic_order": "none"}, "notes_on_the_results": {"notes": ["The conduction band comes within 0.02 eV of its bottom at Γ too.", "Electrons, whose edge lies at the zone-boundary point k = (0, 0, 0.5): 110 mₑ along b, 120 along a and 1100 normal to the ab plane, with a harmonic mean of 160. Their band comes within 0.02 eV of that edge at Γ, where the gap counts as direct. Their density-of-states mass, with all bands and valleys, is 36.1 mₑ. At the edge's own wavevector, the next band lies 0.09 eV higher. Among the states within 0.1 eV of the edge, that vertical distance falls to zero.", "The conduction band may be cerium's 4f, which r²SCAN misplaces.", "The remaining notes are on the crystal's structure and ground state.", "Only estimates put some other structures of this formula higher, so one may still be lower. They rest partly on a stored DFT result in the DFT code's r²SCAN+rVV10, shifted by a fit to the scale of the DFT code's r²SCAN, and partly on structures that a learned potential relaxed, and DFT didn't."], "on_the_method": {"known_error": "We have no test on bands as narrow as its electrons' and holes', whose masses depend strongly on the functional, and whose real carriers often hop as small polarons."}}, "run_times": {"this_property": ["r²SCAN single point with band energies, 5 runs (12 atoms, 45 k-points): from 8 s (bands at 77 k-points) to 17 s (bands at 320 k-points) on 16 vCPUs (AMD EPYC), summing to 62 s.", "BoltzTraP2, band interpolation and Boltzmann transport (12 atoms, 18 bands, 404 irreducible k-points): 10 s on 4 vCPUs (AMD EPYC).", "Together these used 17 vCPU-minutes."]}}